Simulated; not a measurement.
{"formula": "Ca2CuIrO6", "space_group": "P-1", "property": "magnetic ordering temperature, exchange couplings and magnons", "method": {"name": "r²SCAN linear response, with a classical Monte Carlo", "program": "The DFT code and UppASD 6.0.2"}, "notes": ["The spins are turned slightly, with all the electrons free to relax, and the energy is mapped on E = −Σ J e·e over pairs of unit vectors, so a positive J favours parallel spins.", "The magnons are from linear spin-wave theory without anisotropy.", "The response leaves out the U with which the crystal was relaxed.", "The Curie–Weiss temperature is much rougher than an ordering temperature, and can have the wrong sign where couplings compete.", "A coupling's neighbours are the number of such pairs that an atom of its first site has, on average.", "An element's sites are numbered as they come in the structure.", "The values leave out spin–orbit coupling.", "The remaining notes are on the crystal's structure and ground state.", "With spin–orbit coupling a gap in r²SCAN+U is usually too narrow, so it needn't be nearer the real one than the gap without.", "The magnetic orders were compared without spin–orbit coupling, which is strong on Ir, and can change which is lowest.", "r²SCAN+U can choose the wrong magnetic order, or give one to a crystal that really has none.", "Where Cu is beyond divalent, the gap and the moments can be false: r²SCAN with a U gave both to LaCuO₃, whose films are paramagnetic metals (Wang et al., arXiv:2504.07369, 2025).", "With a U, an order of the d orbitals can distort a crystal far more than it really does."], "caution": "The crystal's structure or ground state is in some doubt; see the notes after the results.", "structure": {"cell": {"a": 5.459, "b": 5.732, "c": 7.419, "alpha": 90.16, "beta": 90.24, "gamma": 95.73}, "sites": [["Ca", "2i", 0.0005, 0.5667, 0.7518], ["Ca", "2i", 0.478, 0.9345, 0.2504], ["Cu", "1a", 0, 0, 0], ["Cu", "1h", 0.5, 0.5, 0.5], ["Ir", "1b", 0, 0, 0.5], ["Ir", "1e", 0.5, 0.5, 0], ["O", "2i", 0.1029, 0.9688, 0.7494], ["O", "2i", 0.1599, 0.7263, 0.4456], ["O", "2i", 0.2214, 0.6703, 0.0438], ["O", "2i", 0.3058, 0.1913, 0.4494], ["O", "2i", 0.31, 0.2038, 0.0542], ["O", "2i", 0.4008, 0.459, 0.7501]], "relaxed_in": "r²SCAN+U (U = 3 eV on Cu)", "starting_structure": "a calculated one from the Materials Project"}, "values": {"neel_temperature_K": 88, "mean_field_temperature_K": 136, "curie_weiss_temperature_K": -116, "model_keeps_the_order": true, "magnon_bandwidth_meV": 96, "fastest_magnon_speed_km_per_s": 12, "slowest_magnon_speed_km_per_s": 7.8, "mean_spins_with_what_they_induce_μB": {"Cu2": 0.82, "Cu1": 0.84, "Ir2": 2.65, "Ir1": 2.69}, "chief_couplings": [{"pair": "Cu2–Ir2", "distance_Å": 3.71, "neighbours": 2, "spins": "opposed", "J_meV": -7.0}, {"pair": "Cu1–Ir1", "distance_Å": 3.71, "neighbours": 2, "spins": "opposed", "J_meV": -3.5}, {"pair": "Cu2–Ir1", "distance_Å": 3.76, "neighbours": 2, "spins": "opposed", "J_meV": -5.2}, {"pair": "Cu2–Ir1", "distance_Å": 4.15, "neighbours": 2, "spins": "parallel", "J_meV": 4.8}, {"pair": "Cu1–Ir2", "distance_Å": 3.76, "neighbours": 2, "spins": "opposed", "J_meV": -8.6}, {"pair": "Cu1–Ir2", "distance_Å": 4.15, "neighbours": 2, "spins": "parallel", "J_meV": 5.5}, {"pair": "Ir2–Ir1", "distance_Å": 5.29, "neighbours": 2, "spins": "parallel", "J_meV": -4.1}]}, "ground_state": {"method": "r²SCAN+U", "program": "dft", "energy_above_hull_meV_per_atom": 0, "magnetic_order": "antiferromagnetic"}, "notes_on_the_results": {"notes": ["In this calculation it is an insulator, with a gap of 0.42 eV. That is judged on a k-mesh, between whose points so narrow a gap may close. The moments on O4 (0.12 μB), O3 (0.24 μB), O2 (0.25 μB) and O5 (0.11 μB) count as induced, and not as spins. Induced moments are by Hirshfeld's partitioning.", "All of one atom's couplings add up to: Cu2 +36.5, Cu1 +35.2, Ir2 +37.5, Ir1 +21.1 meV. In such a sum each counts as positive where it favours this order. The model fades them out between 7 and 14 Å, and each sum is of the faded ones, though the chief couplings are given whole. In the model, parallel spins lie 30 meV per spin above this order, with the structure held.", "In the model this order is stable against every small turn, so no spiral, canting or other order lies lower.", "The response is on a k-mesh of 64 points, with a smearing of 0.05 eV.", "Moments on 4d and 5d elements, here Ir, often shrink when they're turned far, which this model leaves out.", "With the same couplings, quantum spins that all had one S would have mean-field and Curie–Weiss temperatures (S + 1)/S times as large as these classical ones. But the model's moments differ in size, and if the real spins do too, no such factor holds.", "On Cu, r²SCAN's magnons are probably too high, as Sr₂CuO₂Cl₂'s are by nearly half.", "The remaining notes are on the crystal's structure and ground state.", "The crystal's relaxation began in space group P2_1/c with 20 atoms in the primitive cell, and didn't keep that symmetry.", "The ground state's band edges weren't searched for again with spin–orbit coupling, so its gap with that may be too wide.", "The crystal has moments on Ir, which has no U, and in our tests on such compounds the gap in r²SCAN+U was typically a third of HSE06's."]}, "run_times": {"this_property": ["r²SCAN single point (40 atoms, 36 k-points, spin-polarised, light settings): 44 s on 16 vCPUs (AMD EPYC).", "r²SCAN single point with exchange couplings (40 atoms, 64 k-points, spin-polarised): 4.4 min on 16 vCPUs (Intel Xeon).", "UppASD, classical Heisenberg Monte Carlo temperature scan with the model's ground state and spin waves (8 spins and 800 couplings per cell, supercells of some thousands of spins): 97 s on 2 vCPUs (AMD EPYC).", "Together these used 86 vCPU-minutes."]}}